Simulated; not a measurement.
{"formula": "Cu2InGaTe4", "space_group": "I-42m", "property": "surface energy and band edges", "of": {"face": "(1 0 1)", "terminations": ["In, with Te at 0.69 Å beneath it as cut", "Te, with Cu at 0.68 Å beneath it as cut"]}, "method": {"name": "r²SCAN+rVV10 on a slab, with HSE06 for the band edges that are marked so", "program": "dft", "known_error": "In our tests on ten faces, ionisation energies were on average 0.4 eV off in HSE06 and 0.8 in r²SCAN, and up to 1.1 and 1.7 too low (MgO), and seven faces' affinities 0.3 and 0.4 eV off on average, and up to 0.9 and 1.2; the surface energy is untested."}, "notes": ["The band edges given are the crystal's own.", "The surface stress is rough: in our test on one face of a metal, it went from 0.8 to 1.9 N/m with the mesh and the thickness.", "The cut breaks 4.8 Cu–Te (2.56 Å) and 4.8 In–Te (2.81 Å) bonds per nm², for the two new faces together.", "The slab's two sides differ, so its energy and stress are their means, and any pair of numbers is in the order of the terminations.", "The slab is bare and stoichiometric. A learned potential (PET-OMat) chose its cut and starting positions, from which r²SCAN+rVV10 relaxed it, with its middle held. A reconstruction may have been missed.", "The remaining notes are on the crystal's structure and ground state.", "The ground state's two gaps alone don't show whether spin–orbit coupling has inverted the bands.", "r²SCAN+rVV10 puts Cu's and Ag's filled d levels too high, so such a compound's gap is typically 0.6 to 1.1 eV too narrow, and can close.", "With spin–orbit coupling a gap in r²SCAN+rVV10 is usually too narrow, unless the bands are inverted, so it needn't be nearer the real one than the gap without."], "caution": "Some of these results are doubtful; see the notes after them.", "structure": {"cell": {"a": 6.108, "c": 12.145}, "sites": [["Cu", "4d", 0, 0.5, 0.25], ["In", "2a", 0, 0, 0], ["Ga", "2b", 0, 0, 0.5], ["Te", "8i", 0.2376, 0.2376, 0.3631]], "relaxed_in": "r²SCAN+rVV10", "starting_structure": "a calculated one from the Alexandria database", "slab": {"atoms": 32, "thickness_A": 21.8, "surface_cell": {"a": 6.11, "b": 7.45, "gamma": 114.2}}}, "values": {"mean_surface_energy_J_per_m2": 0.68, "ionisation_energy_eV": [4.72, 5.36], "electron_affinity_eV": [4.43, 5.07], "ionisation_energy_hse06_eV": [4.98, 5.56], "electron_affinity_hse06_eV": [4.16, 4.74], "work_function_eV": [4.81, 5.45], "mean_tensile_surface_stress_averaged_over_directions_N_per_m": 1.0, "outer_atoms_move_out_from_slab_middle_A": [{"In": -0.6}, {"Te": -0.17}]}, "ground_state": {"method": "r²SCAN+rVV10", "program": "dft", "energy_above_hull_meV_per_atom": 4, "magnetic_order": "none"}, "notes_on_the_results": {"notes": ["Relaxing moves In atoms by up to 1.7 Å, so the values are of a face that has rearranged, and may no longer end as it was cut.", "The slab has no gap, because its faces have states of their own or charge passes between them. Moments or a larger reconstruction could open a gap and lower the energy.", "HSE06 was run on a mesh that is coarse for a slab with no gap, so its band edges are less sure.", "The values leave out spin–orbit coupling, which takes the crystal's gap from 0.29 to 0.12 eV, and can move both band edges. If it inverts the bands, the real face may have states that cross the gap.", "Another cut of this face gives 0.67 J/m²."]}, "run_times": {"this_property": ["The learned potential PET-OMat, first guess at the structure, which DFT may not use (8 atoms): 10 s on 4 vCPUs (AMD EPYC).", "The learned potential PET-OMat, screening and relaxations of candidate slabs, 3 runs (at most 128 atoms): from 52 s (1 face) to 5.2 min (13 faces) on 16 vCPUs (AMD EPYC), summing to 7.1 min.", "r²SCAN+rVV10 relaxation in a fixed cell, 11 runs (cell with vacuum): from 25 s (24 atoms, 12 k-points, 6 steps) to 11 min (80 atoms, 15 k-points, 10 steps) on 16 vCPUs, summing to 41 min.", "r²SCAN+rVV10 single point, 22 runs: from 21 s (24 atoms, 12 k-points, cell with vacuum) to 15 min (80 atoms, 32 k-points, cell with vacuum) on 16 vCPUs, summing to 74 min.", "r²SCAN+rVV10 single point, 4 runs: from 19 s (8 atoms, 128 k-points) to 44 s (24 atoms, 9 k-points, cell with vacuum) on 4 vCPUs (Intel Xeon), summing to 2.2 min.", "r²SCAN+rVV10 single point with band energies (32 atoms, 25 k-points, bands at 16 k-points, cell with vacuum): 87 s on 16 vCPUs (Intel Xeon).", "r²SCAN+rVV10 single point with band energies (8 atoms, 75 k-points, bands at 1 k-point): 14 s on 4 vCPUs (Intel Xeon).", "HSE06 single point with band energies, 2 runs (8 atoms, 75 k-points): 39 s (bands at 2 k-points) and 45 s (bands at 3 k-points) on 16 vCPUs (AMD EPYC).", "HSE06 single point (8 atoms, 75 k-points): 42 s on 16 vCPUs (AMD EPYC).", "HSE06 single point, 4 runs (cell with vacuum): from 40 s (24 atoms, 9 k-points) to 27 min (48 atoms, 6 k-points) on 16 vCPUs, summing to 41 min.", "Together these used 45 vCPU-hours.", "These runs were for 5 cuts of its faces together."]}}